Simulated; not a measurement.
{"formula": "GaAl3Sb4", "space_group": "P-43m", "property": "core-level binding energy in X-ray photoemission", "of": {"line": "Sb 3d5/2"}, "method": {"name": "HSE06 without the valence electrons' spin–orbit coupling, with a core electron taken out of one atom in a supercell of 32 atoms, and the valence electrons relaxed (ΔSCF)", "program": "dft", "known_error": "In our tests without moments, this calculation in HSE06 put 15 measured lines of elements past Ti too low by 0.4 to 2.8 eV, so only differences between one element's crystals should be set against measurements."}, "notes": ["The hole leaves the supercell charged. The DFT code adds 0.19 eV for its periodic images, with the electrons' permittivity of 11.2 that it gives in r²SCAN.", "Counted from the valence band's top, an energy tells as much of that top as of the atom's charge, and a spectrum that is counted from the Fermi level would lie higher.", "If the valence band's top is mainly of the p states of Sb, spin–orbit coupling would raise it, and the energy with it, by tenths of an eV.", "The energies are the calculation's own, with no measured line to set their scale. In the supercell, the DFT code's search for a lower state of the electrons was off. Satellites, vibrations and surfaces are left out.", "The remaining notes are on the crystal's structure and ground state.", "Without spin–orbit coupling, a narrow gap in r²SCAN+rVV10 of a compound of Sb, Te, Hg or Tl can be too wide as well as too narrow.", "With spin–orbit coupling a gap in r²SCAN+rVV10 is usually too narrow, so it needn't be nearer the real one than the gap without."], "values": {"binding_energy_from_the_valence_band_top_eV": 524.66, "counted_from": "the valence band's top"}, "structure": {"cell": {"a": 6.146}, "sites": [["Ga", "1a", 0, 0, 0], ["Al", "3c", 0, 0.5, 0.5], ["Sb", "4e", 0.2494, 0.2494, 0.2494]], "relaxed_in": "r²SCAN+rVV10", "starting_structure": "an ordered model of a disordered alloy, made by putting other elements into a structure from the Materials Project or the Crystallography Open Database and relaxing it with the learned potential PET-OMat"}, "ground_state": {"method": "r²SCAN+rVV10", "program": "dft", "energy_above_hull_meV_per_atom": 2, "magnetic_order": "none"}, "notes_on_the_results": {"notes": ["The same calculation in plain r²SCAN gives 527.41 eV. Part of that difference is the core's own, and alike in all of the element's crystals."]}, "run_times": {"this_property": ["HSE06 single point (8 atoms, 32 k-points): 8 s on 16 vCPUs (AMD EPYC).", "r²SCAN DFPT permittivity and Born charges with their ground state (8 atoms, 128 k-points, 250-point k-mesh for the density and further k-points of its own for the field's response): 47 s on 16 vCPUs (AMD EPYC).", "pydefect, image-charge correction: 1 s on 4 vCPUs (AMD EPYC).", "HSE06 ΔSCF core-level binding energy from a ground state and a spin-polarised core-hole run (32 atoms, 2×2×2 k-mesh): 5.0 min on 32 vCPUs (AMD EPYC).", "r²SCAN+rVV10 single point (8 atoms, 32 k-points): 6 s on 4 vCPUs (AMD EPYC).", "r²SCAN single point (8 atoms, 32 k-points): 7 s on 4 vCPUs (AMD EPYC).", "r²SCAN ΔSCF core-level binding energy from a ground state and a spin-polarised core-hole run (32 atoms, 2×2×2 k-mesh): 23 s on 16 vCPUs (AMD EPYC).", "Together these used 3.0 vCPU-hours."]}}